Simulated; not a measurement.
{"formula": "Fe2Ni2Pd3", "space_group": "C2/m", "property": "band gap", "method": {"name": "HSE06, without phonons or spin–orbit coupling", "program": "dft", "known_error": "In our tests HSE06 closed several narrow gaps, of up to 0.3 eV, and an optical one of 0.75 eV. A zero can also be false where the real crystal has a lower symmetry."}, "notes": ["The remaining notes are on the crystal's structure and ground state.", "r²SCAN puts the magnetic metals Cr, Fe and Co too low in energy beside many of their compounds, so one that has been made can seem unstable, most of all where that element is among its competing phases.", "r²SCAN can give a metal moments that are too large, or that the real one lacks, and can choose the wrong order."], "structure": {"cell": {"a": 8.248, "b": 3.811, "c": 5.919, "beta": 100.52}, "sites": [["Fe", "4i", 0.2926, 0, 0.8284], ["Ni", "4i", 0.1442, 0, 0.4357], ["Pd", "2a", 0, 0, 0], ["Pd", "4i", 0.416, 0, 0.2797]], "relaxed_in": "r²SCAN", "starting_structure": "a calculated one from the Alexandria database"}, "values": {"band_gap_eV": 0.0}, "ground_state": {"method": "r²SCAN", "program": "dft", "energy_above_hull_meV_per_atom": 74, "band_gap_eV": 0.0, "magnetic_order": "ferromagnetic"}, "notes_on_the_results": {"notes": ["Neither spin has a gap at the Fermi level in HSE06."]}, "run_times": {"this_property": ["HSE06 single point with band energies (7 atoms, 192 k-points, bands at 15 k-points, spin-polarised): 58 s on 16 vCPUs (AMD EPYC).", "HSE06 single point (7 atoms, 192 k-points, spin-polarised): 48 s on 16 vCPUs (AMD EPYC).", "Together these used 28 vCPU-minutes."]}}